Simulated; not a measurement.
{"step": "MoF6* → MoF5* + F*", "covered_by": "I*, 6 in the cell, or 4.8 a nm²", "face": "tetragonal MoSi₂(112)", "about": "Part of a network of reactions for the thermal atomic layer deposition of MoSi2 on itself. The slab was cut from the crystal at rev-vdW-DF2's lattice (a = 3.215, c = 7.867 Å), and is 8.3 Å thick, with its lowest 57% of atoms held and Si outermost. In rev-vdW-DF2 it had the lowest surface energy of 19 endings of 9 low-index faces that aren't polar, each in its smallest cell, at chemical potentials midway between those of the film's equilibria with its two neighbouring solids. In rev-vdW-DF2's tests of this slab with Cl, CO and an adatom, a finer k-mesh than the energies' moved an energy of adsorption by up to 0.02 eV (1.8%), a wider cell (where the site was the same) by 0.03 eV (2.3%), and more held layers by 0.09 eV (7.4%), where the percentages are of those energies' mean size. Its outer atoms shift off their symmetric places, in patterns that lie within 0.02 eV a cell of one another. The film is taken to be this form of the crystal, though it may grow in another, or be amorphous.", "method": "Plane-wave PAW DFT in our DFT code. rev-vdW-DF2 made the structures and vibrations, from starts that learned potentials proposed, and r²SCAN+rVV10, optB88-vdW and RPBE are single points on those structures. optB88-vdW is close kin to rev-vdW-DF2, so their agreement shows little. RPBE has no dispersion, so it binds large fragments too weakly, to the slab and to each other. A star marks what is adsorbed. Energies are electronic, with no zero-point energy unless they say so. PET-MAD ran with D3 dispersion. The slab is Mo24Si60, with its lowest 48 atoms held, in a cell of 1.24 nm² by 27.5 Å, with a dipole correction. Its k-mesh is 2×2 shifted for structures and 3×3 for energies, which are extrapolated from a Gaussian smearing of 0.2 eV. Each energy had a search for lower electronic states. rev-vdW-DF2's also tested for a magnet, and the other methods have spin only where it found one. In a bond or a structure the slab's atoms are marked (s) and the layer's (l), and z is from the slab's highest atom under the layer alone. Atoms count as bonded within 1.22 times the sum of their covalent radii plus 0.1 Å, and hollows of different stacking aren't told apart. Wavenumbers are with the slab held still, so by the reduced mass the stretch of a bond to one of its atoms is too low, by up to about half where that atom is much the lighter. The layer is held still too, so the stretch of a heavy atom's bond to one of its light atoms can be several times too low. The layer's copies are spectators, and whatever the equation names is added to them. Every structure has that same count, which stay whole on the slab but are arranged anew, and its energy is taken against the layer alone, as its own search arranged it, which needn't be the lowest way. What is added can squeeze the spectators into the rest of a small cell, which can cost more than on a wide face at this coverage. Only a metal atom that is added, bare or in a complex, may bond to spectators, and not if one of its ligands is their like. Any other bond to one counts as another species, and so as another step. Whether such a layer would form, or last at a process's temperature, isn't tested here. Each reactant and product is at its lowest found, in a cell of its own with the whole layer. But MoF6* was sought by landing the free molecule, so a lower form may lie behind a barrier. A path may pass through such a form, and the values still count from the given one.", "the_layer_alone_in_rev-vdW-DF2": {"copies_by_their_bonds": {"I to 1 Si": 6}}, "search": "The learned potential PET-MAD began 18 scans and 40 guesses with the bonds half made, tried tops in 96 further arrangements of the spectators, and refined the lowest. DFT tried 3 of its lowest paths, and a lower one may exist. Moves between sites, of the spectators too, are taken to be faster than the step.", "known_errors": ["Against 15 barriers of small molecules on Ru, Rh, Ir and NiAl, derived from measurements (three are those of functionals that match molecular beams, one of them RPBE), the mean absolute error was 0.41 eV (46% of the mean size) in rev-vdW-DF2, 0.50 (55%) in r²SCAN+rVV10, 0.35 (39%) in optB88-vdW and 0.16 (18%) in RPBE. On average rev-vdW-DF2 put the 7 from the gas 0.56 eV (77%) too low, the 5 splittings on the surface 0.29 eV (31%) too low and the 3 recombinations 0.28 eV (22%) too high. In rev-vdW-DF2, 29 differences between them of over 0.2 eV (0.87 on average) were 58% off, and 86% had the right sign. So rev-vdW-DF2 missed our pass mark (0.2 eV and 25%, with differences under 50% off and 85% right in sign). RPBE met it. Trends between faces are barely tested. No measured case had a halogen, a precursor or a large ligand, or was on Mo or a silicide.", "In all 26 whole reactions that were checked against tabulated enthalpies (of metal halides, carbonyls and RuO₄), all four methods put the way from the gaseous precursor to the film too far uphill, by a mean 1.6 to 1.9 eV a molecule (47% to 57% of the mean size). Their spread doesn't show this error, and how it's shared among the steps is unknown.", "That check is of clean faces. Among spectators only two values were checked, water's binding among O on Ru and CO's barrier to burning among O on Rh (with 0.44 of a layer, against the measured 0.5), and the mean absolute error was 0.18 eV (20% of the mean size) in rev-vdW-DF2, 0.33 (37%) in r²SCAN+rVV10, 0.18 (21%) in optB88-vdW and 0.27 (30%) in RPBE. These are too few for a pass.", "A lower arrangement may exist. A fragment that is no step's reactant has seldom had such a start.", "Of 161 random states and tops on covered faces, a search twice as long from another seed found one lower by over 0.1 eV for 29 (18%), by 1.12 eV at most, and only a higher one for 25. It found one for 1 of the 2 that had none.", "In 14 random cases with no spin in the narrower cells, VASP's r²SCAN+rVV10 gave the saddles' heights over their two ends within 0.008 eV of this program's on average (1.0% of their mean size), and 0.04 eV at worst."], "outcome": "The top is a saddle that was converged on DFT's forces, with a negative curvature along its mode. DFT relaxations from its two sides gave the structures before and after it. Those could stop at 0.05 eV/Å, so either may be a shelf and no true minimum.", "top_above_the_reactants_eV": {"covered": {"rev-vdW-DF2": 0.25, "r²SCAN+rVV10": 0.27, "optB88-vdW": 0.26, "RPBE": 0.03, "range": "0.24 eV, 119% of their mean size (0.02 eV without RPBE)"}, "clean": {"r²SCAN+rVV10": 0.43, "optB88-vdW": 0.35, "RPBE": 0.4}}, "top_above_the_free_molecule_eV": {"covered": {"rev-vdW-DF2": -0.78, "r²SCAN+rVV10": -1.49, "optB88-vdW": -0.98, "RPBE": 0.65, "range": "2.14 eV, 219% of their mean size (0.71 eV without RPBE)", "signs": "differ, but only by RPBE's"}, "clean": {"r²SCAN+rVV10": -2.73, "optB88-vdW": -2.34, "RPBE": -1.52}}, "rise_of_the_top_from_the_clean_face_eV": {"r²SCAN+rVV10": 1.24, "optB88-vdW": 1.36, "RPBE": 2.17, "signs": "agree"}, "rates": {"about": "By transition-state theory, at kT/h over the highest in free energy of the top and the two sides, with no tunnelling, diffusion or count of equivalent paths. Where two fragments meet, a constant is per site, and is to be multiplied by both coverages. The adsorbate's atoms vibrate harmonically on a rigid slab, with imaginary modes and those under 50 cm⁻¹ raised to that, which understates the entropy of what is loosely bound. They leave out the layer's own vibrations and the entropy of its arrangements. The products apart have no energy here, so no rise to them is counted.", "°C": [200, 300, 400], "forward": {"rev-vdW-DF2_zero_point_change_to_the_top_eV": -0.01, "rev-vdW-DF2_prefactor_over_the_top_at_300_°C_per_s": "3.9e+12", "log10_rate_constant_per_s": {"rev-vdW-DF2": [10.0, 10.5, 10.8], "r²SCAN+rVV10": [9.8, 10.3, 10.7], "optB88-vdW": [9.9, 10.4, 10.7], "RPBE": [12.4, 12.4, 12.4], "range": [2.6, 2.1, 1.7], "range_without_RPBE": [0.2, 0.2, 0.1]}}, "from_the_gas": {"about": "Of an ideal gas that is trapped at every collision, and then either leaves or takes this step, on 15 sites a nm². It assumes a free way to where the path begins, which may be a ready hole in the layer, so the real chance may be orders of magnitude lower.", "collisions_per_site_and_s_at_10_Pa": [5600.0, 5100.0, 4700.0], "log10_chance_per_collision_if_the_way_in_is_free": {"rev-vdW-DF2": [0.0, 0.0, 0.0], "r²SCAN+rVV10": [0.0, 0.0, 0.0], "optB88-vdW": [0.0, 0.0, 0.0], "RPBE": [-10.1, -8.7, -7.7], "range": [10.1, 8.7, 7.7], "range_without_RPBE": [0.0, 0.0, 0.0]}}}, "in_rev-vdW-DF2": {"apart": {"MoF6*": "F to 1 Si (×2)"}, "along_the_path": {"before": {"eV_against_the_top_on_the_structures_mesh": -0.25, "parting_Mo1–F5_Å": 2.31, "bonded": "F to 1 Si (×2)"}, "top": {"eV_against_the_top_on_the_structures_mesh": 0.0, "parting_Mo1–F5_Å": 3.33, "bonded": "F to 1 Si (×2)"}, "after": {"eV_against_the_top_on_the_structures_mesh": -0.2, "parting_Mo1–F5_Å": 3.92, "bonded": "F to 1 Si (×2); Mo to a spectator's I"}}, "at_the_top": {"bonds_to_the_slab_Å": {"F5–Si(s)": [1.63], "F7–Si(s)": [1.72]}, "own_bonds_Å": {"Mo1–F2": 1.86, "Mo1–F3": 1.85, "Mo1–F4": 1.85, "Mo1–F6": 1.88, "Mo1–F7": 2.23}, "bader_charge_e": -1.64, "bader_charges_e": {"Mo1": 2.45, "F2": -0.62, "F3": -0.57, "F4": -0.58, "F5": -0.87, "F6": -0.58, "F7": -0.86}, "work_function_eV": {"the_layer_alone": 5.38, "with_it": 5.55}, "moment_of_the_cell_μB": 1.74, "wavenumbers_cm-1": "30i 24 60 66 78 102 135 139 142 164 171 178 185 216 258 452 590 604 646 668 672", "to_the_nearest_spectators_Å": ["F5–I(l) 3.13", "F7–I(l) 3.23", "F5–I(l) 3.43"]}}, "notes": ["On the clean face, the saddle's mode hardly changes the reacting Mo–F distance, so it's mainly another motion, such as a turn, a slide or an approach to the slab.", "In RPBE the reactant lies above the free molecule at this structure, so barriers and rates from that state mean little there."], "doubts": ["The barrier to getting through the layer from the gas has no estimate here, and may be what limits this step.", "Some of these results are doubtful; see the notes after them."], "notes_on_the_results": {"doubts": ["MoF6*, with the layer, moves an atom of the slab by about 0.91 Å, so it doesn't simply lie on the face as that was cut.", "In MoF6* one Mo–F bond is 2.37 Å, against another's 1.85, so that ligand has nearly left.", "In MoF6* on the clean face one Mo–F bond is 2.40 Å, against another's 1.86, so that ligand has nearly left.", "The top, with the layer, moves an atom of the slab by about 0.9 Å, so it doesn't simply lie on the face as that was cut."]}, "run_times": ["a search for a fragment's layers with the learned potential PET-MAD (102 atoms): 2,400 s on 16 vCPUs (AMD EPYC).", "anneals by molecular dynamics, and relaxations with a learned potential, and not DFT (90 atoms): 137 s on one shared H100.", "relaxations with a learned potential, and not DFT (90 atoms): 2 s on one shared H100.", "rev-vdW-DF2 relaxation of a slab in our DFT code, 5 runs (90 atoms): 58 to 129 s each on 16 vCPUs (AMD EPYC).", "rev-vdW-DF2 single point on a slab in our DFT code, with a search for lower electronic states, 4 runs (90 to 97 atoms): 54 to 741 s each on 16 vCPUs (AMD EPYC, Intel Xeon).", "a search for a fragment's poses with the learned potential PET-MAD (91 atoms): 348 s on 16 vCPUs (AMD EPYC).", "a search for a step's saddles with the learned potential PET-MAD, 2 runs (91 to 97 atoms): 1,068 to 2,400 s each on 16 vCPUs (AMD EPYC).", "a search for a fragment's poses among spectators with the learned potential PET-MAD (97 atoms): 390 s on 16 vCPUs (Intel Xeon).", "rev-vdW-DF2 search for a saddle and its ends in our DFT code, with the learned potential PET-MAD choosing the steps (97 atoms): 1,717 s on 16 vCPUs (AMD EPYC).", "r²SCAN+rVV10 single point on a slab in our DFT code, with a search for lower electronic states, 2 runs (90 to 97 atoms): 283 to 517 s each on 16 vCPUs (AMD EPYC, Intel Xeon).", "optB88-vdW single point on a slab in our DFT code, with a search for lower electronic states, 2 runs (90 to 97 atoms): 58 to 434 s each on 16 vCPUs (AMD EPYC).", "RPBE single point on a slab in our DFT code, with a search for lower electronic states, 2 runs (90 to 97 atoms): 82 to 354 s each on 16 vCPUs (Intel Xeon).", "rev-vdW-DF2 force constants of an adsorbate by finite differences in our DFT code, 2 runs (97 atoms): 738 to 1,142 s each on 16 vCPUs (Intel Xeon)."]}